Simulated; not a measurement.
{"formula": "HfPt2Al3", "space_group": "Pmc2_1", "property": "electric field gradients and quadrupole couplings", "method": {"name": "r²SCAN", "program": "dft", "known_error": "These runs use's own PAW data, which differ from the ground state's."}, "notes": ["The gradients are for atoms at rest. Vzz is the tensor's principal value of largest size. A coupling is the size of eQVzz/h, for the isotope's tabulated quadrupole moment Q (Stone, IAEA, INDC(NDS)-0833, 2021). A site's number counts its element's sites in the structure's order.", "Spin–orbit coupling is left out, which can move the gradients at and beside Hf and Pt. In our tests it moved some heavy elements' by next to nothing, and Bi's in Bi₂Se₃ by over half."], "caution": "Some of these results are doubtful; see the notes after them.", "structure": {"cell": {"a": 3.972, "b": 7.588, "c": 6.639}, "sites": [["Hf", "2a", 0, 0.0784, 0], ["Pt", "2a", 0, 0.3838, 0.233], ["Pt", "2b", 0.5, 0.1258, 0.7123], ["Al", "2a", 0, 0.3106, 0.6058], ["Al", "2b", 0.5, 0.1955, 0.3309], ["Al", "2b", 0.5, 0.4086, 0.9337]], "relaxed_in": "r²SCAN", "starting_structure": "a calculated one from the Alexandria database"}, "values": {"sites": {"Hf": {"Vzz_1e21_V_per_m2": 19.0, "asymmetry": 0.17, "isotope": "177Hf", "quadrupole_coupling_size_MHz": 1545, "highest_NQR_line_MHz": 330}, "Pt1": {"Vzz_1e21_V_per_m2": 13.2, "asymmetry": 0.25, "Vzz_axis": "at 89° to its shortest bond (to Al)"}, "Pt2": {"Vzz_1e21_V_per_m2": 3.67, "asymmetry": 0.9, "Vzz_axis": "towards a neighbouring Al"}, "Al1": {"Vzz_1e21_V_per_m2": -1.41, "asymmetry": 0.81, "isotope": "27Al", "quadrupole_coupling_size_MHz": 5.01, "highest_NQR_line_MHz": 1.37}, "Al2": {"Vzz_1e21_V_per_m2": -0.31, "asymmetry": 0.51, "isotope": "27Al", "quadrupole_coupling_size_MHz": 1.11, "highest_NQR_line_MHz": 0.317}, "Al3": {"Vzz_1e21_V_per_m2": -1.22, "asymmetry": 0.63, "isotope": "27Al", "quadrupole_coupling_size_MHz": 4.33, "highest_NQR_line_MHz": 1.22}}}, "ground_state": {"method": "r²SCAN", "program": "dft", "energy_above_hull_meV_per_atom": 101, "magnetic_order": "none"}, "notes_on_the_results": {"notes": ["At Pt2, a coarser mesh of k-points changes the gradient by 6%.", "By Löwdin's projections in the DFT code, Pt1's d orbitals hold 9.00 electrons, and dxy + dx²−y² − (dxz + dyz)/2 − dz² is +0.01, with z along the axis of Vzz; Pt2's d orbitals hold 8.94 electrons, and dxy + dx²−y² − (dxz + dyz)/2 − dz² is −0.04, with z along the axis of Vzz. These counts move charge from anions to cations, so they compare only between sites with like neighbours, and to about 0.03 electron. A positive imbalance makes Vzz more positive, but uneven p orbitals, which aren't counted, often outweigh it.", "The gradient at Pt1 and Pt2 is what is left of large parts that cancel.", "At Hf, Al1, Al2 and Al3, a coarser mesh of k-points may change the gradient by up to a quarter, or by 0.04 × 10²¹ V/m² where it is small.", "We haven't compared a gradient at Pt1 and Pt2 with measurement, so the known error doesn't cover it.", "Where the asymmetry is near 1, Vzz's sign and axis say little."]}, "run_times": {"this_property": ["r²SCAN single point with electric field gradients (12 atoms, 924 k-points): 82 s on 4 vCPUs (Intel Xeon).", "r²SCAN single point with electric field gradients on a coarser k-mesh as a check (12 atoms, 450 k-points): 54 s on 4 vCPUs (Intel Xeon).", "r²SCAN single point (12 atoms, 450 k-points): 21 s on 16 vCPUs (AMD EPYC).", "Together these used 15 vCPU-minutes."]}}